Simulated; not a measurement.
{"formula": "NaBO2", "space_group": "R-3c", "property": "relaxed structure and ground state", "method": {"name": "RPBE", "program": "dft", "in_general": "The crystal is relaxed with density functional theory in a plane-wave PAW code, using RPBE, a GGA functional, with spin. DFT starts from a learned potential's guess (PET-MAD or PET-OMat) where that lies near the starting structure, and from the starting structure too where the guess goes far. A few collinear magnetic orders are tried wherever a moment survives, and the relaxation keeps the starting symmetry unless such an order lowers it. All this is at 0 K, for perfectly ordered crystals, without zero-point energy, spin–orbit coupling, a Hubbard U or long-range dispersion forces."}, "values": {"volume_Å3_per_atom": 12.23, "density_g_per_cm3": 2.23, "formation_energy_eV_per_atom": -2.154, "band_gap_eV": 4.11, "least_direct_gap_eV": 4.11, "magnetic_order": "none"}, "structure": {"cell": {"a": 12.131, "c": 6.908}, "sites": [["Na", "18e", 0.4367, 0, 0.25], ["B", "18e", 0.1201, 0, 0.25], ["O", "18e", 0.2292, 0, 0.25], ["O", "18e", 0.8844, 0, 0.25]], "relaxed_in": "RPBE", "starting_structure": "a calculated one from the Materials Project", "before_relaxation": {"space_group": "R-3c", "cell": {"a": 11.839, "c": 6.311}, "sites": [["Na", "18e", 0.4368, 0, 0.25], ["B", "18e", 0.1218, 0, 0.25], ["O", "18e", 0.2323, 0, 0.25], ["O", "18e", 0.8832, 0, 0.25]]}}, "notes_on_the_results": {"notes": ["Relaxed NaBO₂: space group R-3c, 24 atoms in the primitive cell, 12.23 Å³ per atom, 2.23 g/cm³", "Neighbours: Na has 7 O at 2.52 to 2.68 Å. B has 3 O (1 at 1.32 and 2 at 1.43 Å). O1 has 1 B at 1.32 Å and 5 Na (1 at 2.52, 2 at 2.62 and 2 at 2.68 Å). O2 has 2 B at 1.43 Å (124° apart) and 2 Na at 2.56 Å. The shortest Na–B distance is 2.93 Å and Na–Na 3.17 Å.", "Formation energy: −2.154 eV per atom, from bcc Na (space group Im-3m), α-rhombohedral B (space group R-3m) and O₂ molecules.", "Magnetism: no moments survive from a start with parallel spins.", "Band gap (RPBE): 4.11 eV, direct, at Γ."]}, "run_times": {"this_calculation": ["The learned potential PET-MAD, first guess at the structure, which DFT may not use (24 atoms): 12 s on 4 vCPUs (Intel Xeon).", "RPBE single point, 2 runs (24 atoms): 8 s (54 k-points, spin-polarised) and 9 s (135 k-points) on 4 vCPUs (AMD EPYC).", "RPBE relaxation, 2 runs (24 atoms): 6 s (32 k-points, 2 steps) and 11 s (54 k-points, 9 steps) on 4 vCPUs (AMD EPYC).", "RPBE single point with band energies, 2 runs (24 atoms, 32 k-points): 5 s (bands at 3 k-points) and 9 s (bands at 32 k-points) on 4 vCPUs (AMD EPYC).", "Together these used 4.0 vCPU-minutes."]}}